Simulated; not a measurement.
{"formula": "MgVO(PO4)", "space_group": "P-1", "property": "magnetic ground state among collinear orders", "method": {"name": "r²SCAN+U (U = 1 eV on V)", "program": "dft", "known_error": "On oxides and halides with a U in our tests, it told rightly whether a magnet has a net moment or is an antiferromagnet in 158 of 184, missed measured ordered moments by 0.3 μB on average, and gave an order to 10 of 11 that really have none. Its competing phases and elements may have used one too. Put on one zero, their energies agreed within 0.13 meV per atom in nine of ten, but about one magnetic run in fifty ended in another state."}, "notes": ["The moments are spins alone, and a site's is that within a sphere whose radius is about 0.4 of its atom's shortest bond.", "A label such as V1 counts that element's sites, in the structure's order.", "In our tests on oxides, the gap in r²SCAN with a U missed measured ones by 0.5 eV on average, and was about as often too wide as too narrow."], "caution": "Some of these results are doubtful; see the notes after them.", "values": {"magnetic_order": "ferromagnetic", "kind_of_order_is_decided_in_this_method": false, "net_moment_μB_per_formula_unit": 2.0, "magnetisation_T": 0.26, "site_moments_μB": {"V1": 1.5, "V2": 1.51}, "list_of_orders": [{"order": "parallel spins", "energy_meV_per_magnetic_atom": 0}, {"order": "spins opposed in none of the V1–V2 pairs at 3.48 Å, all of the V1–V1 pairs at 5.23 Å and all at 5.51 Å", "energy_meV_per_magnetic_atom": 0.1}, {"order": "spins opposed in none of the V1–V2 pairs at 3.48 Å, none of the V1–V1 pairs at 5.23 Å and all at 5.51 Å", "energy_meV_per_magnetic_atom": 0.2}, {"order": "spins opposed in all of the V1–V2 pairs at 3.48 Å, all of the V1–V1 pairs at 5.23 Å and none at 5.51 Å", "energy_meV_per_magnetic_atom": 23}]}, "structure": {"cell": {"a": 5.233, "b": 5.506, "c": 6.966, "alpha": 106.8, "beta": 107.02, "gamma": 97.64}, "sites": [["Mg", "2i", 0.2517, 0.6214, 0.2469], ["V", "1a", 0, 0, 0], ["V", "1b", 0, 0, 0.5], ["P", "2i", 0.3275, 0.6168, 0.7429], ["O", "2i", 0.1009, 0.9217, 0.2534], ["O", "2i", 0.1356, 0.6525, 0.8764], ["O", "2i", 0.242, 0.7294, 0.5633], ["O", "2i", 0.3259, 0.3239, 0.6506], ["O", "2i", 0.3678, 0.27, 0.1148]], "relaxed_in": "r²SCAN+U (U = 1 eV on V)", "starting_structure": "a calculated one from the Materials Project"}, "ground_state": {"method": "r²SCAN+U", "program": "dft", "energy_above_hull_meV_per_atom": 40}, "notes_on_the_results": {"notes": ["By their coarse meshes of k-points, the list's energies can be several meV off.", "The magnetic order is undecided, since the lowest states are too close to rank with confidence. One of them has opposed spins and no net moment, and the values are for another.", "This is the lowest state found from 14 collinear starts. The list's distances and energies, per V, are from rougher runs with fewer k-points, on the structure relaxed from parallel spins. With the full k-points, and relaxed only where that promised a gain, the best other state lies 0.1 meV per V higher. In the rougher runs, an opposed order at +0.2 meV per V has a gap in r²SCAN+U that is 0.06 eV wider than parallel spins'. The list leaves out further states, from +0.3 up.", "The electrons with a U may settle in several states, and this is the lowest that a search found in this cell."]}}